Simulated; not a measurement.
{"material": "amorphous La₂O₃", "defect": "interstitial Al", "method": "These results are calculated by density functional theory, in the hybrid HSE06 unless a key names another functional. The film is modelled by 6 periodic cells, with no surface, which were chosen from 9 for a low energy and a wide gap. First the learned potential PET-MAD-S 1.6 quenched them from the melt at about 400 K/ps, with springs to keep hot anions from pairing. r²SCAN then aged each by keeping whichever of over 100 local disturbances lowered it, and r²SCAN+rVV10 relaxed it to zero stress. Plain r²SCAN then relaxed its atoms once more. Each site is a random hollow of a cell. The film only relaxes about the defect, and isn't melted or annealed with it, so an impurity that was there during growth may be bonded otherwise. The search can move the defect by a bond or more, and to another place at each charge. Our plane-wave PAW DFT code relaxed each charge at fixed volume and spin, first in r²SCAN (500 eV) from distorted starts and from the neighbouring charges' structures, and then in HSE06 (450 eV) from the best of those, at Γ. Spin–orbit coupling and zero-point motion are left out. Charged cells have Kumagai and Oba's correction, and vertical levels that of Gake et al., both in our own code, with the film's dielectric constants from perturbation theory in r²SCAN, at Γ in one to three of its cells.", "known_error": "In our tests, mostly on vacancies, H and main-group guests in oxides and nitrides, a site's thermodynamic level in HSE06 moved by 0.05 eV in VASP at the same structures (root mean square), by 0.2 in a cell four times as large, and by 0.2 with 60% more starts, which moved a mean of six sites by 0.1. Most hardly moved, and a few by 1 eV or more. Those starts moved HSE06's vertical levels by 0.4 eV, and formation energies in both HSE06 and r²SCAN by 0.2, apart from two sites in Si₃N₄. Where we compared them, HSE06's gaps of such cells lay from about 1.5 eV under measured ones (SiO₂ and AlN) to about 1 over (Nb₂O₅), so whether a level near an edge is in a real film's gap isn't settled.", "check_against_measurements": "In HSE06, eleven vertical levels in amorphous oxides were 0.9 eV from measured absorption, photoemission and detrapping energies (root mean square), which misses our bar of 0.6, though an absorption also has the attraction that these leave out. The error in a change was 1.2 eV, against 2.1 for predicting none. HSE06's thermodynamic levels in two silicate glasses failed against redox potentials in melts: under 80% of pairs were in order, and changes were worse than predicting none. A melt compensates each charge and these cells don't, and the errors follow the defect's charge, by about 1 eV for each unit.", "definitions": "A level is the Fermi level at which two relaxed charges are equal in energy, whatever barrier lies between them. A vertical level keeps the atoms of its first charge, and has no attraction between electron and hole. Each method's edges are its own highest filled and lowest empty levels of the same cell with nothing added. They can be tail states, and they and the film's own traps can lie on the miscoordinated atoms that a fast quench leaves. U is the level at which a charge gains an electron less that at which it loses one. It is given only at sites where every carrier is on or beside the defect, and the spin on the Al changes in both steps with no bond between anions made or broken, so its mean needn't be the difference of the mean levels. A carrier counts as spread if under about half of it lies in a sphere of 15 atoms' volume. So small a cell can't hold a shallow, hydrogen-like state. A state with no unpaired electron is spin-restricted. Each method has its own state of each charge, which is the lowest that it found, except that one with a spread carrier has to be 0.7 eV lower to count, and one with a carrier trapped elsewhere 0.5 eV. Charges that weren't tried can be lower, as the film itself can trap further carriers. A bond is any contact within 0.45 Å of the covalent radii's sum that no third atom bridges at over 80°. Formation energies have the Fermi level at the method's own valence edge, and exchange atoms with fcc Al. They leave out what the glass itself gained, where undoing the defect shows a gain. If the Al held all the change, its formal valence would be the charge. An atom's spin or share is that in its Voronoi cell.", "charges_tried": ["+3", "+2", "+1"], "site": "2 of 6", "caution": "Some of these results are doubtful; see the notes after them.", "place_angstrom": [3.52, 2.35, 0.87], "the_host_cells_atoms_by_number_of_bonds_in_r2scan": {"La": {"5": 3, "6": 22, "7": 17}, "O": {"3": 2, "4": 45, "5": 16}}, "structure_before_relaxing_made_from_the_r2scan_host": {"lattice_angstrom": [[12.335, 0.01, 0.877], [-0.002, 11.913, -0.196], [0.878, -0.191, 12.396]], "positions_angstrom": {"La1": [11.72, 5.11, 2.46], "La2": [-0.55, 11.29, 6.89], "La3": [0.9, 1.71, 1.1], "La4": [11.91, 8.24, 10.0], "La5": [2.47, 1.95, 6.88], "La6": [9.35, 4.81, 5.57], "La7": [5.28, 7.83, 4.28], "La8": [2.35, 6.82, 10.93], "La9": [1.89, 8.21, 2.51], "La10": [5.73, 7.85, 12.79], "La11": [8.53, 6.84, 8.87], "La12": [2.26, 8.27, 6.53], "La13": [7.99, 1.18, 5.45], "La14": [11.58, 1.24, 11.37], "La15": [8.39, 9.95, 6.96], "La16": [6.01, 4.24, 5.28], "La17": [12.45, 4.73, 8.74], "La18": [10.78, 10.87, 4.15], "La19": [6.68, 4.96, 1.93], "La20": [8.9, 7.6, 3.57], "La21": [12.09, 2.6, 5.4], "La22": [7.6, 1.67, 12.26], "La23": [9.28, 2.29, 2.24], "La24": [8.81, 10.61, 10.52], "La25": [4.78, 1.64, 3.23], "La26": [5.71, 0.94, 9.25], "La27": [4.99, 11.0, 5.89], "La28": [4.18, 5.23, 8.03], "La29": [11.47, 10.15, 0.89], "La30": [1.86, 11.37, 3.78], "La31": [7.36, 10.86, 2.18], "La32": [6.46, 4.61, 10.71], "La33": [4.02, 11.33, 0.02], "La34": [5.31, 8.68, 8.92], "La35": [8.42, 8.11, 0.33], "La36": [2.36, 10.85, 9.66], "La37": [3.16, 4.82, 1.18], "La38": [2.68, 2.66, 10.33], "La39": [10.42, 4.86, 11.69], "La40": [9.26, 2.66, 8.71], "La41": [11.43, 7.8, 6.16], "La42": [2.6, 4.99, 4.57], "O43": [13.7, 0.99, 9.83], "O44": [10.68, 9.62, 11.58], "O45": [9.04, 0.3, 3.48], "O46": [5.75, 0.48, 1.49], "O47": [4.12, 3.51, 6.28], "O48": [9.9, 0.02, 6.37], "O49": [3.83, 12.54, 10.68], "O50": [4.22, 10.81, 8.15], "O51": [10.41, 9.34, 8.23], "O52": [6.82, 8.51, 2.63], "O53": [7.16, 2.91, 3.63], "O54": [9.44, 6.22, 1.58], "O55": [1.07, 9.84, 7.94], "O56": [4.53, 5.93, 11.65], "O57": [6.68, -0.18, 10.95], "O58": [13.6, 3.72, 6.82], "O59": [6.92, 11.98, 7.09], "O60": [12.28, 0.83, 3.84], "O61": [8.77, 4.7, 9.81], "O62": [4.46, 9.42, 14.0], "O63": [2.85, 0.79, 2.04], "O64": [1.49, 7.08, 4.57], "O65": [8.97, 3.46, 13.06], "O66": [13.6, 8.9, 11.7], "O67": [9.36, 6.72, 6.78], "O68": [0.82, 0.82, 5.74], "O69": [2.44, 3.52, 12.39], "O70": [7.61, 9.08, 9.07], "O71": [3.99, 6.8, 2.36], "O72": [4.2, 6.32, 5.82], "O73": [7.81, 3.28, 6.62], "O74": [9.55, 9.46, 2.18], "O75": [2.21, 4.11, 8.59], "O76": [9.97, 7.04, 10.69], "O77": [10.15, 0.45, 9.63], "O78": [0.04, 12.14, -0.8], "O79": [4.74, 3.26, 9.47], "O80": [6.17, 6.3, 8.95], "O81": [8.75, 0.69, 0.34], "O82": [6.63, 6.41, 0.06], "O83": [4.5, 4.07, 3.35], "O84": [7.11, 6.02, 4.21], "O85": [11.06, 3.02, 0.91], "O86": [7.36, 2.37, 10.06], "O87": [0.24, 6.95, 7.19], "O88": [5.2, 3.7, 0.49], "O89": [6.73, 9.67, 0.01], "O90": [1.15, 6.62, 0.94], "O91": [3.41, 9.48, 4.81], "O92": [10.41, 3.51, 3.92], "O93": [3.61, 9.33, -1.38], "O94": [6.29, -0.03, 4.3], "O95": [11.18, 3.22, 10.17], "O96": [3.25, 7.37, 8.6], "O97": [12.62, 5.98, 11.01], "O98": [12.51, -1.95, 6.03], "O99": [9.59, 9.13, 5.15], "O100": [1.11, 3.88, 2.87], "O101": [6.24, 9.04, 6.2], "O102": [10.73, 3.74, 7.1], "O103": [12.7, 9.93, 2.89], "O104": [10.87, 6.38, 4.28], "O105": [3.54, 0.73, 5.07], "Al106": [3.52, 2.35, 0.87]}}, "gap_in_hse06_ev": 4.82, "gap_in_r2scan_ev": 3.8, "levels": [{"charges": "+3/+2", "above_valence_edge_in_hse06_ev": 4.34, "below_conduction_edge_in_hse06_ev": 0.49, "above_valence_edge_in_r2scan_ev": 3.53, "notes_on_hse06": ["Here a carrier lies mainly on the film's atoms beyond the defect's first neighbours at charge +2, in a trap that the film has anyway or that the defect made."]}, {"charges": "+2/+1", "above_valence_edge_in_hse06_ev": 4.05, "below_conduction_edge_in_hse06_ev": 0.77, "above_valence_edge_in_r2scan_ev": 3.52, "notes_on_hse06": ["Here a carrier lies mainly on the film's atoms beyond the defect's first neighbours at charge +2, in a trap that the film has anyway or that the defect made."]}, {"charges": "+3/+1", "above_valence_edge_in_hse06_ev": 4.19, "below_conduction_edge_in_hse06_ev": 0.63, "above_valence_edge_in_r2scan_ev": 3.52}], "vertical_levels": [{"from_charge": "+1", "to_charge": "+2", "above_valence_edge_in_hse06_ev": 2.08, "below_conduction_edge_in_hse06_ev": 2.74}], "states_in_hse06": [{"charge": "+3", "unpaired_electrons": 0, "lowest_of_the_charges_tried_at_fermi_levels": "below 4.19 eV", "correction_included_in_hse06_ev": 0.58, "bonds_of_the_added_Al": "O at 1.74, O at 1.75, O at 1.76, O at 1.80 Å", "unpaired_electrons_tried_in_either_method": [0], "starts": {"HSE06": 1, "r²SCAN": 15}, "largest_force_ev_per_angstrom": 0.028, "relaxed_positions_of_atoms_that_moved_over_0.15_angstrom": {"La1": [11.64, 5.33, 2.56], "La3": [1.11, 1.67, 1.01], "La4": [12.22, 8.2, 10.16], "La5": [2.38, 1.87, 7.05], "La7": [5.33, 7.72, 4.61], "La8": [2.94, 7.71, 11.3], "La10": [6.12, 7.75, 13.29], "La11": [8.82, 6.86, 8.94], "La14": [11.54, 1.31, 11.18], "La16": [5.91, 4.05, 5.55], "La17": [12.2, 4.73, 8.22], "La19": [6.66, 4.79, 2.31], "La21": [12.19, 2.54, 5.21], "La25": [4.64, 1.52, 3.08], "La26": [5.67, 1.23, 8.97], "La27": [4.89, 11.15, 5.82], "La28": [3.99, 5.11, 8.24], "La29": [11.42, 10.45, 0.9], "La32": [6.56, 4.81, 10.79], "La33": [4.15, 11.2, -0.25], "La34": [5.49, 8.5, 8.78], "La35": [8.64, 8.17, 0.29], "La36": [2.33, 11.16, 9.57], "La37": [3.1, 5.01, 1.22], "La38": [1.25, 4.16, 10.57], "La39": [10.14, 4.8, 11.9], "La42": [2.58, 5.05, 4.43], "O43": [13.17, 0.77, 9.58], "O47": [4.54, 3.05, 7.01], "O48": [9.79, -0.13, 6.34], "O49": [4.02, 12.86, 10.94], "O50": [3.81, 11.97, 7.79], "O52": [6.65, 8.61, 2.86], "O53": [7.51, 3.07, 3.75], "O54": [9.63, 6.35, 1.59], "O56": [4.79, 6.21, 11.91], "O57": [6.75, -0.16, 10.75], "O58": [13.65, 3.76, 6.61], "O60": [12.25, 0.74, 3.66], "O62": [4.15, 8.95, 13.19], "O63": [2.85, 0.51, 1.95], "O65": [8.79, 3.37, 13.23], "O66": [13.64, 9.33, 11.76], "O67": [10.07, 6.07, 7.24], "O69": [2.83, 3.33, 12.12], "O70": [7.75, 9.02, 9.11], "O71": [4.1, 6.77, 2.67], "O72": [4.31, 5.89, 5.89], "O75": [1.94, 3.99, 8.41], "O76": [10.27, 6.93, 10.76], "O77": [10.01, 0.53, 9.59], "O78": [-0.02, 12.4, -0.87], "O79": [4.63, 3.51, 9.94], "O82": [6.87, 6.26, 0.3], "O83": [4.63, 3.92, 3.39], "O84": [7.19, 5.98, 4.39], "O85": [11.05, 3.57, 0.74], "O86": [7.3, 2.52, 10.03], "O87": [0.4, 6.99, 7.26], "O88": [4.7, 3.34, 0.18], "O90": [1.33, 6.57, 1.16], "O92": [10.54, 3.58, 3.83], "O93": [3.33, 9.85, -2.03], "O95": [11.4, 3.53, 10.22], "O96": [3.41, 7.39, 8.51], "O97": [13.38, 6.34, 11.42], "O99": [9.45, 9.0, 5.25], "O100": [1.29, 3.82, 2.64], "O101": [6.0, 9.06, 6.49], "O102": [10.75, 3.34, 6.9], "O103": [12.56, 9.78, 2.86], "O104": [10.68, 6.42, 4.38], "O105": [3.45, 0.79, 4.94], "Al106": [3.41, 2.84, -0.98]}}, {"charge": "+2", "unpaired_electrons": 1, "carriers": "some trapped elsewhere in the film", "correction_included_in_hse06_ev": 0.4, "bonds_of_the_added_Al": "O at 1.74, O at 1.75, O at 1.76, O at 1.78 Å", "atoms_with_most_spin": [{"atom": "La19", "spin": 0.31, "from_the_added_atom_angstrom": 5.0, "bonds": "O at 2.31, O at 2.47, O at 2.52, O at 2.59, O at 2.59 Å"}, {"atom": "La37", "spin": 0.19, "from_the_added_atom_angstrom": 3.1, "bonds": "O at 2.38, O at 2.42, O at 2.43, O at 2.58, O at 2.58, O at 2.69, O at 2.73 Å"}, {"atom": "La10", "spin": 0.1, "from_the_added_atom_angstrom": 5.7, "bonds": "O at 2.32, O at 2.46, O at 2.47, O at 2.47, O at 2.50, O at 2.50 Å"}], "other_minima": [{"uncorrected_energy_over_this_in_hse06_ev": 0.71, "unpaired_electrons": 1, "carriers": "on or beside the defect"}], "unpaired_electrons_tried_in_either_method": [1], "starts": {"HSE06": 2, "r²SCAN": 34}, "largest_force_ev_per_angstrom": 0.047, "relaxed_positions_of_atoms_that_moved_over_0.15_angstrom": {"La1": [11.66, 5.3, 2.58], "La3": [1.1, 1.66, 1.05], "La4": [12.23, 8.21, 10.17], "La5": [2.39, 1.89, 7.06], "La7": [5.31, 7.69, 4.63], "La8": [2.92, 7.7, 11.34], "La10": [6.1, 7.64, 13.32], "La11": [8.8, 6.84, 8.96], "La14": [11.55, 1.32, 11.2], "La16": [5.86, 4.03, 5.47], "La17": [12.21, 4.74, 8.26], "La19": [6.7, 4.82, 2.24], "La21": [12.16, 2.55, 5.25], "La22": [7.61, 1.56, 12.12], "La25": [4.71, 1.54, 3.07], "La26": [5.65, 1.24, 8.97], "La27": [4.87, 11.13, 5.83], "La28": [4.04, 5.1, 8.24], "La29": [11.39, 10.45, 0.91], "La32": [6.58, 4.78, 10.83], "La33": [4.17, 11.16, -0.24], "La34": [5.49, 8.48, 8.81], "La35": [8.62, 8.15, 0.28], "La36": [2.34, 11.17, 9.59], "La37": [3.19, 5.0, 1.25], "La38": [1.3, 4.15, 10.6], "La39": [10.18, 4.81, 11.87], "La42": [2.53, 5.09, 4.41], "O43": [13.17, 0.78, 9.6], "O46": [5.79, 0.38, 1.37], "O47": [4.57, 3.03, 7.05], "O48": [9.79, -0.11, 6.34], "O49": [4.01, 12.81, 10.92], "O50": [3.79, 11.98, 7.8], "O52": [6.65, 8.5, 2.85], "O54": [9.61, 6.33, 1.6], "O56": [4.76, 6.2, 11.85], "O57": [6.76, -0.19, 10.74], "O58": [13.63, 3.77, 6.64], "O60": [12.25, 0.75, 3.7], "O62": [4.16, 8.92, 13.18], "O63": [2.86, 0.52, 1.96], "O65": [8.8, 3.36, 13.14], "O66": [13.63, 9.33, 11.77], "O67": [10.05, 6.12, 7.24], "O69": [2.86, 3.3, 12.18], "O70": [7.75, 9.01, 9.11], "O71": [3.93, 6.9, 2.82], "O72": [4.28, 5.87, 5.89], "O75": [1.96, 4.01, 8.43], "O76": [10.3, 6.92, 10.73], "O77": [10.0, 0.54, 9.6], "O78": [-0.02, 12.4, -0.86], "O79": [4.61, 3.49, 9.96], "O82": [6.99, 6.31, 0.14], "O84": [7.2, 5.93, 4.45], "O85": [11.07, 3.53, 0.77], "O86": [7.29, 2.51, 10.01], "O87": [0.39, 7.0, 7.29], "O88": [4.72, 3.23, 0.17], "O90": [1.33, 6.57, 1.18], "O93": [3.31, 9.84, -2.03], "O95": [11.45, 3.53, 10.25], "O96": [3.42, 7.38, 8.5], "O97": [13.37, 6.32, 11.44], "O99": [9.44, 9.0, 5.25], "O100": [1.19, 3.82, 2.69], "O101": [5.97, 9.05, 6.53], "O102": [10.74, 3.38, 6.96], "O103": [12.55, 9.82, 2.85], "O104": [10.71, 6.41, 4.4], "O105": [3.48, 0.83, 4.93], "Al106": [3.41, 2.79, -0.97]}}, {"charge": "+1", "unpaired_electrons": 0, "carriers": "on or beside the defect", "lowest_of_the_charges_tried_at_fermi_levels": "above 4.19 eV", "correction_included_in_hse06_ev": 0.15, "bonds_of_the_added_Al": "O at 1.80, O at 1.81, O at 1.84, La at 3.65 Å", "unpaired_electrons_tried_in_either_method": [0, 2], "starts": {"HSE06": 1, "r²SCAN": 48}, "largest_force_ev_per_angstrom": 0.021, "relaxed_positions_of_atoms_that_moved_over_0.15_angstrom": {"La1": [11.68, 5.59, 2.41], "La2": [-0.63, 11.55, 6.87], "La3": [0.79, 0.92, 0.92], "La4": [11.75, 8.52, 9.84], "La5": [2.52, 2.05, 7.09], "La6": [9.5, 4.71, 5.44], "La9": [1.97, 8.47, 2.63], "La10": [5.71, 7.46, 13.05], "La12": [2.36, 8.45, 6.8], "La14": [11.17, 0.34, 11.59], "La16": [6.09, 4.2, 5.52], "La17": [12.34, 4.83, 8.15], "La19": [7.06, 4.97, 2.1], "La20": [8.76, 7.75, 3.68], "La21": [12.48, 2.74, 4.98], "La22": [7.39, 1.75, 12.28], "La23": [9.58, 2.24, 2.34], "La24": [8.43, 10.55, 10.38], "La25": [4.59, 1.62, 3.36], "La26": [5.85, 1.33, 8.85], "La29": [11.65, 9.49, 1.01], "La30": [1.9, 11.42, 4.13], "La31": [7.32, 11.12, 2.1], "La32": [6.58, 4.68, 10.84], "La33": [4.28, 10.91, -0.03], "La34": [5.26, 8.5, 9.16], "La36": [2.21, 11.07, 9.55], "La37": [3.16, 4.25, 1.03], "La38": [1.06, 3.07, 10.36], "La40": [9.39, 2.75, 8.73], "La42": [2.67, 5.31, 4.33], "O43": [12.97, 0.8, 9.91], "O44": [10.5, 9.83, 11.48], "O46": [5.52, 0.55, 1.49], "O47": [4.78, 3.08, 7.26], "O49": [3.43, 11.97, 11.54], "O50": [4.0, 10.06, 7.93], "O52": [6.67, 7.77, 2.37], "O53": [7.69, 3.2, 3.84], "O55": [0.96, 10.01, 7.83], "O56": [4.41, 5.64, 11.82], "O57": [6.48, -0.19, 10.72], "O58": [13.93, 3.84, 6.64], "O60": [11.59, 1.14, 3.54], "O62": [4.72, 9.3, 14.19], "O63": [2.36, 1.24, 2.76], "O64": [1.47, 7.3, 4.63], "O65": [9.14, 3.39, 13.08], "O66": [13.51, 8.65, 11.42], "O67": [10.09, 6.18, 7.21], "O69": [2.7, 2.64, 12.05], "O70": [7.58, 8.93, 8.91], "O71": [3.68, 6.65, 2.5], "O72": [4.39, 6.07, 5.94], "O73": [8.0, 3.25, 6.79], "O75": [2.03, 4.14, 8.54], "O77": [9.82, 0.44, 9.6], "O78": [-0.19, 11.44, -0.9], "O79": [3.45, 1.35, 9.39], "O80": [6.16, 6.14, 9.03], "O81": [8.3, 0.57, 0.6], "O82": [6.75, 6.32, -0.11], "O83": [4.59, 3.9, 3.78], "O84": [7.28, 6.0, 4.59], "O85": [11.18, 2.21, 0.59], "O86": [7.37, 2.5, 9.98], "O87": [0.42, 7.1, 7.34], "O88": [5.43, 3.83, 0.9], "O89": [6.55, 9.68, -0.03], "O90": [0.7, 7.55, 0.86], "O92": [10.71, 3.82, 3.68], "O93": [3.63, 8.83, -1.13], "O94": [6.21, 0.17, 4.27], "O95": [11.38, 3.61, 9.95], "O96": [3.29, 7.25, 8.72], "O97": [12.88, 5.17, 12.3], "O98": [12.45, -1.77, 5.95], "O100": [1.29, 4.44, 2.58], "O101": [6.67, 9.15, 5.41], "O102": [10.99, 3.44, 6.74], "O103": [12.88, 10.44, 2.79], "O104": [10.73, 6.6, 4.32], "O105": [3.62, 0.71, 5.45], "Al106": [3.05, 1.89, -1.26]}}], "notes_on_the_results": {"caution": ["This cell began to crystallise in the search, at one charge or more, by the strength of its Bragg reflections. So its levels and bonds needn't be an amorphous film's, and its searched states are given no formation energy."]}}